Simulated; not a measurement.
{"formula": "Ag2GaSe2S", "space_group": "Cc", "property": "plasma frequency and Fermi velocity", "method": {"name": "r²SCAN", "program": "The DFT code and BoltzTraP2 26.3.1", "known_error": "In our tests on 28 metals, its plasma frequencies missed the measured ones by 13% in the median and were mostly too high, most of all in the magnets Fe and FeSn, at 1.7 and 2.6 times the measured."}, "notes": ["BoltzTraP2 interpolated the bands from 222 irreducible k-points. The sums over the Fermi surface are at 300 K, without spin–orbit coupling. The plasma frequency is Drude's, unscreened. All electrons are taken to have one mean free path λ, which isn't calculated. Correlations that make electrons heavier are left out."], "structure": {"cell": {"a": 7.04, "b": 12.488, "c": 6.961, "beta": 108.82}, "sites": [["Ag", "4a", 0, 0.0794, 0], ["Ag", "4a", 0.0125, 0.2458, 0.5153], ["Ga", "4a", 0.0356, 0.4198, 0.0234], ["Se", "4a", 0.401, 0.0742, 0.1524], ["Se", "4a", 0.4018, 0.2397, 0.6253], ["S", "4a", 0.374, 0.4171, 0.1255]], "relaxed_in": "r²SCAN", "starting_structure": "a calculated one from the Open Quantum Materials Database"}, "values": {"plasma_frequency_eV": 2.06, "rms_fermi_velocity_1e5_m_per_s": 2.45, "resistivity_times_mean_free_path_1e-16_ohm_m2": 32.3, "lowest_plasma_frequency_eV": 1.76, "highest_plasma_frequency_eV": 2.37, "resistivity_times_mean_free_path_along_best_axis_1e-16_ohm_m2": 23.4, "resistivity_times_mean_free_path_along_worst_axis_1e-16_ohm_m2": 45.7}, "ground_state": {"method": "r²SCAN", "program": "dft", "energy_above_hull_meV_per_atom": 78, "magnetic_order": "none"}, "notes_on_the_results": {"notes": ["The plasma frequency is 2.37 eV at 2° from the normal to the ab plane, 2.00 at 2° from a and 1.76 along b, with a root mean square of 2.06. On their own k-mesh, these sums have 0.65 states per eV and atom at the Fermi level.", "The resistivity times λ is 23.4 × 10⁻¹⁶ Ω m² at 5° from c, 35.3 at 5° from the normal to the bc plane and 45.7 along b, with a harmonic mean of 32.3."]}, "run_times": {"this_property": ["r²SCAN single point with band energies, 3 runs (12 atoms, 180 k-points): from 16 s (bands at 88 k-points) to 40 s (bands at 320 k-points) on 16 vCPUs (AMD EPYC), summing to 96 s.", "BoltzTraP2, band interpolation and Boltzmann transport, 2 runs (12 atoms, 5 bands): 3 s (88 irreducible k-points) and 4 s (222 irreducible k-points) on 4 vCPUs (AMD EPYC).", "Together these used 26 vCPU-minutes."]}}